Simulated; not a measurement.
{"formula": "YbAgGe", "space_group": "P-62m", "property": "the elastic constants, and the bulk, shear and Young's moduli", "method": {"name": "small strains, starting from the crystal as relaxed in BLYP", "program": "our DFT code", "run_in": "BLYP", "as_run": ["Our DFT code strained the relaxed crystal, in BLYP."], "in_general": "The cell is strained slightly along each independent direction, its atoms are relaxed, and the elastic constants are read from the stresses, in the ground state's own method and magnetic order. The moduli are Hill's means for a dense polycrystal at 0 K. They say how a perfect crystal gives at first, and nothing of when it yields or breaks. Our DFT code, VASP or ABINIT gives the forces and stresses, and our own scripts fit the constants to them. Outside our DFT code they also relax the atoms, and they correct VASP's stress for its cutoff."}, "notes": ["Our DFT code strained the relaxed crystal, in BLYP."], "structure": {"cell": {"a": 7.381, "c": 4.322}, "sites": [["Yb", "3f", 0.4186, 0, 0], ["Ag", "3g", 0.749, 0, 0.5], ["Ge", "1a", 0, 0, 0], ["Ge", "2d", "1/3", "2/3", 0.5]], "relaxed_in": "BLYP", "starting_structure": "a measured one from the Crystallography Open Database"}, "values": {"bulk_modulus_in_GPa": 54, "shear_modulus_in_GPa": 22, "Young's_modulus_in_GPa": 58}, "notes_on_the_results": {"notes": ["Elastic constants in GPa (atoms relaxed under strains of about 2%, x along a and y in the plane of a and b): C₁₁ = 76.3, C₁₂ = 37.4, C₁₃ = 46.7, C₃₃ = 72.4, C₄₄ = 34.2.", "A polycrystal, by Hill's mean: bulk modulus 54.0 GPa, shear modulus 22.1 GPa, Young's modulus 58.4 GPa, Poisson's ratio 0.32."]}, "run_times": {"this_calculation": ["Our DFT code, BLYP relaxation in a fixed cell for the elastic constants, 4 runs (9 atoms, 1,296 k-points): from 53 s (3 steps) to 12 min (5 steps) on 16 vCPUs, summing to 20 min."]}}